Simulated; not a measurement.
{"formula": "Pt5AlP", "space_group": "P4/mmm", "property": "phonon-limited electrical resistivity", "method": {"name": "Harmonic phonons and their coupling to the electrons by linear response in r²SCAN, without spin–orbit coupling, and then the Boltzmann equation, whose result our own script scales to the converged plasma energy", "program": "dft", "known_error": "In our tests it gave 0.35 to 1.6 times the measured resistivities of 37 compounds, and typically 0.85 times."}, "notes": ["The mesh of phonons stands for a supercell 12 Å wide. The electrons' smearing of 0.4 eV, with which the phonons were calculated, can hide a weak charge-density wave. For the sums over the Fermi surface, the phonons and their coupling were interpolated onto a much denser mesh.", "The resistivity that is given without an axis is the inverse of the conductivity's mean over directions, the mean free path is a mean too, and the plasma energy a root mean square.", "The mean free path isn't scaled to the converged plasma energy, and its convergence with the mesh for the Fermi surface wasn't checked. With an eighth of the points on the mesh for the Fermi surface, the resistivity comes out within 1%, and the wire's differs by under 1%. The full mesh's density of states is within 3% of the converged one. The phonons' own mesh wasn't refined. At q = (0.5, 0, 0), q = (0.5, 0, 0.5), q = (0.5, 0.5, 0) and q = (0.5, 0.5, 0.5) in the reciprocal axes of the cell that is given, where a distortion would double the primitive cell, the phonons are merely interpolated, so an instability there could be missed.", "Spin–orbit coupling is left out, which may matter with Pt.", "In our tests on 20 superconductors, λ in r²SCAN was typically 1.5 times the value inferred from experiment."], "structure": {"cell": {"a": 3.915, "c": 6.829}, "sites": [["Pt", "1a", 0, 0, 0], ["Pt", "4i", 0, 0.5, 0.2874], ["Al", "1c", 0.5, 0.5, 0], ["P", "1b", 0, 0, 0.5]], "relaxed_in": "r²SCAN", "starting_structure": "a calculated one from the Materials Project"}, "values": {"resistivity_300K_microohm_cm": 21, "resistivity_by_axis_300K_microohm_cm": {"a": 25, "c": 16}, "resistivity_rise_300K_percent_per_K": 0.35, "resistivity_77K_microohm_cm": 4.3, "resistivity_of_8nm_wire_along_best_of_three_axes_300K_microohm_cm": 50, "current_weighted_mean_free_path_300K_nm": 22, "drude_lifetime_300K_fs": 25, "electronic_thermal_conductivity_by_wiedemann_franz_300K_W_per_m_K": 35, "plasma_energy_eV": 3.0, "plasma_energy_by_axis_eV": {"a": 2.8, "c": 3.5}, "root_mean_square_fermi_speed_1e6_m_per_s": 0.65, "states_of_both_spins_at_fermi_level_per_eV_per_atom": 0.13, "electron_phonon_coupling_lambda": 0.15, "transport_electron_phonon_coupling": 0.17, "phonon_energy_below_which_half_of_the_transport_coupling_lies_meV": 8.0, "phonon_energy_below_which_half_of_the_resistivity_at_77K_lies_meV": 6.4}, "ground_state": {"method": "r²SCAN", "program": "dft", "energy_above_hull_meV_per_atom": 0, "magnetic_order": "none"}, "notes_on_the_results": {"notes": ["In μΩ cm, the resistivity is 1207 times the transport coupling, λ_tr, over the square of the plasma energy in eV, times 0.97 for how fully 300 K excites the phonons, and times 0.96 for the rest: the current favours the states that scatter least, and the bands change within kT of the Fermi level. The rise with temperature and the value at 77 K are by Ziman's formula, which at 77 K lay 10 to 80% above the full Boltzmann equation in our tests.", "The wire is a square one along c, the best of three directions at right angles, whose walls scatter every electron diffusely. Wires in other directions may differ: in our two tests on cubic metals, they gave up to 7% more in NiAl, and about twice as much in ReO₃."]}, "run_times": {"this_property": ["r²SCAN single point, 2 runs (7 atoms): 4 s (96 k-points) and 12 s (810 k-points) on 4 vCPUs (Intel Xeon).", "r²SCAN relaxation (7 atoms, 384 k-points, 2 steps): 11 s on 4 vCPUs (Intel Xeon).", "r²SCAN DFPT electron–phonon coupling with its ground state, Boltzmann resistivity and Eliashberg equations (7 atoms, 486 k-points, 18-point q-mesh, 9,216-point fine k- and q-mesh): 6.7 min on 60 vCPUs (Intel Xeon).", "Together these used 6.7 vCPU-hours."]}}